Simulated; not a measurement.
{"material": "amorphous Ti₀.₈Y₀.₂O₁.₉ on monolayer WSe₂", "family": "amorphous insulators on monolayer channels", "design": {"channel": "WSe2", "host": "Ti", "guest": "Y", "share": 0.2, "nitrogen": 0}, "what": "one periodic stack of amorphous Ti₀.₈Y₀.₂O₁.₉ and monolayer WSe₂, with two interfaces", "formula": "Ti32W12Y8H8O80Se24", "method": "A stack is periodic, with one perfect trigonal prismatic sheet of 12 formula units between the two faces of a film of the insulator. The film was melted and quenched alone by the learned potential PET-MAD, with every mass set to 25 u, and four hydrogens on each face, which extra anions balance (two H₂O in an oxide). Restraints kept it within 21 Å, the anions apart, and each hydrogen on an anion near its face. That potential, with D3's dispersion, laid the sheet on the film and set the stack's height. Then r²SCAN+rVV10 relaxed its atoms for up to about eight steps at Γ, and r²SCAN at one other k-point lined up the sheet and the film's middle by the potentials at their atoms. The insulator's edges are medians over 6 cells of the glass alone, which PET-MAD quenched and r²SCAN relaxed. They are from PBE0 with 1/ε∞ of exact exchange, in one snapshot of PET-MAD's zero-point and 300 K vibrations. The sheet is cut from the 2H crystal, as r²SCAN+rVV10 relaxes that. Its edges are the free sheet's in HSE06, each moved as spin–orbit coupling moves r²SCAN's. The code is our DFT code, but for the crystal, the spin–orbit shifts and the glass's ε∞, which are VASP's.", "check_against_measurements": {"summary": "This method failed its check, against 20 barriers for holes by photoemission on MoS₂ and WS₂ of one or more layers. A change of insulator was 1.31 eV off (root mean square), where 0.5 was allowed and predicting no change gives 1.28. The values were 1.0 eV off, and the worst, one each of TiO₂ and ZnO, 2.5 eV. Three changes of channel on silica were 0.95 eV off, against 0.57. Six conduction edges by internal photoemission were from 0.4 eV too low to 1.4 eV too high. These figures are from before hydrogen was tethered to the anions in the melt. The channel's gap, which the barrier for electrons subtracts, is unchecked, as are the density, the permittivity and the bonds.", "properties": {}}, "caveats": ["The barriers rest on the dipoles of the film's faces, which the potential and the assumed amount of hydrogen set, and the standard errors leave that out. The potential feels no long-range field, and nothing keeps a film unpolarised. So a stack's barriers are for the film's middle, between faces whose own can differ by 2 eV. An insulator that is grown on a sheet may meet it quite differently, and its screening of the sheet's gap isn't included.", "A stack has a gap if r²SCAN gives it over 0.3 eV at its one k-point. The others are averaged in, and the mean is unsound if they are the majority.", "By our own rule, a cell is partly crystallised if its cations' strongest Bragg peak is over half a perfect crystal's. Glassy ones have 0.15 to 0.4 of it, and some lie between.", "The hybrid's gaps of these glasses can miss those of real films by about 2 eV either way. Silica's is 9.9 eV against a measured 8.9 (Afanas'ev and Stesmans, 2000).", "The quick quench leaves defects in some films, such as molecules of water, or silicon with under four anions."], "this_stack": {"electron_barrier_ev": 0.143, "hole_barrier_ev": 3.021, "r2scan_gap_at_one_k_point_ev": 1.493}, "mean_of_all_stacks": {"electron_barrier_ev": 0.251, "hole_barrier_ev": 2.912, "percent_with_a_gap": 100.0}, "partly_crystallised": false, "strongest_bragg_peak_of_the_cations": 0.25, "closest_pair_across_without_hydrogen": {"atoms": "Se–O", "angstrom": 2.82}, "hydrogens_on_no_anion": 0, "oxygens_with_two_or_more_hydrogens": 1, "quench_ps": 14.7, "structure_from_learned_potential": {"lattice_angstrom": [[11.424, 0.0, 0.0], [-5.712, 9.894, 0.0], [0.0, 0.0, 21.694]], "sites_fractional": [["W", 0.1487, 0.6288, 0.0703], ["Se", 0.8158, 0.2956, 0.9942], ["Se", 0.8144, 0.2936, 0.1468], ["W", 0.315, 0.9624, 0.0694], ["Se", 0.9816, 0.6291, 0.9951], ["Se", 0.9825, 0.6284, 0.1473], ["W", 0.1483, 0.1287, 0.0712], ["Se", 0.8157, 0.795, 0.9952], ["Se", 0.8147, 0.7942, 0.148], ["W", 0.3143, 0.4611, 0.0702], ["Se", 0.982, 0.1282, 0.9942], ["Se", 0.9816, 0.1289, 0.1479], ["W", 0.4833, 0.796, 0.0691], ["Se", 0.148, 0.4618, 0.9935], ["Se", 0.1484, 0.4623, 0.1468], ["W", 0.4796, 0.2936, 0.0711], ["Se", 0.1471, 0.9618, 0.9939], ["Se", 0.1498, 0.9621, 0.1476], ["W", 0.648, 0.6273, 0.0709], ["Se", 0.3142, 0.2941, 0.994], ["Se", 0.3145, 0.2958, 0.1479], ["W", 0.8154, 0.9622, 0.0711], ["Se", 0.4825, 0.6274, 0.9934], ["Se", 0.4814, 0.6287, 0.1461], ["W", 0.6486, 0.1275, 0.0701], ["Se", 0.315, 0.7949, 0.9928], ["Se", 0.3173, 0.7971, 0.1447], ["W", 0.8148, 0.4612, 0.0711], ["Se", 0.4824, 0.1293, 0.9933], ["Se", 0.4806, 0.1267, 0.1465], ["W", 0.9825, 0.7955, 0.0714], ["Se", 0.6464, 0.4592, 0.9955], ["Se", 0.6468, 0.4599, 0.1471], ["W", 0.9821, 0.2949, 0.0707], ["Se", 0.6505, 0.9623, 0.993], ["Se", 0.648, 0.9613, 0.1467], ["O", 0.3743, 0.1902, 0.3143], ["Ti", 0.6857, 0.2672, 0.7597], ["O", 0.026, 0.1921, 0.7039], ["O", 0.8826, 0.5521, 0.5137], ["O", 0.1187, 0.2368, 0.5707], ["O", 0.7669, 0.3332, 0.8448], ["O", 0.361, 0.7867, 0.671], ["O", 0.0885, 0.0419, 0.7831], ["O", 0.7839, 0.9219, 0.2909], ["O", 0.8131, 0.6682, 0.42], ["Ti", 0.0275, 0.3011, 0.3836], ["O", 0.4882, 0.3027, 0.4234], ["Ti", 0.1229, 0.5562, 0.7983], ["O", 0.7997, 0.0165, 0.6236], ["Ti", 0.1962, 0.6242, 0.451], ["O", 0.3234, 0.7889, 0.4991], ["O", 0.7307, 0.3322, 0.6185], ["O", 0.8759, 0.1934, 0.3517], ["O", 0.3731, 0.0142, 0.669], ["Ti", 0.7436, 0.462, 0.5719], ["O", 0.2297, 0.9919, 0.419], ["O", 0.9808, 0.6583, 0.3452], ["O", 0.2144, 0.9552, 0.5585], ["Y", 0.5223, 0.1629, 0.5985], ["Y", 0.9914, 0.7815, 0.5703], ["O", 0.3512, 0.4748, 0.5628], ["O", 0.2992, 0.6159, 0.8129], ["Y", 0.8929, 0.0409, 0.5203], ["Ti", 0.3504, 0.2922, 0.3716], ["O", 0.4828, 0.7446, 0.5725], ["Ti", 0.2828, 0.9328, 0.4883], ["O", 0.6556, 0.7177, 0.6418], ["O", 0.8731, 0.8846, 0.7207], ["O", 0.0559, 0.3764, 0.7845], ["O", 0.0314, 0.9059, 0.3456], ["O", 0.3842, 0.5753, 0.6753], ["O", 0.2054, 0.6677, 0.2595], ["O", 0.7765, 0.1857, 0.7264], ["O", 0.1442, 0.2048, 0.3687], ["O", 0.3527, 0.1998, 0.7817], ["O", 0.7309, 0.1508, 0.4636], ["O", 0.5414, 0.2445, 0.708], ["Ti", 0.1942, 0.1252, 0.5771], ["O", 0.2716, 0.9205, 0.3033], ["Y", 0.8199, 0.7514, 0.3218], ["O", 0.565, 0.7607, 0.7523], ["O", 0.4245, 0.4619, 0.3442], ["Y", 0.7008, 0.9841, 0.3752], ["O", 0.1221, 0.6559, 0.7302], ["Ti", 0.1344, 0.8297, 0.3717], ["O", 0.3038, 0.3317, 0.4604], ["O", 0.6291, 0.2595, 0.2706], ["Ti", 0.9787, 0.5603, 0.672], ["O", 0.571, 1.0, 0.5875], ["O", 0.7628, 0.4001, 0.3951], ["O", 0.0029, 0.9801, 0.5984], ["O", 0.1493, 0.5107, 0.5194], ["Ti", 0.5094, 0.5617, 0.618], ["Ti", 0.4679, 0.6274, 0.378], ["O", 0.093, 0.0575, 0.4921], ["O", 0.7879, 0.6, 0.887], ["O", 0.7284, 0.5478, 0.2852], ["Ti", 0.7056, 0.7342, 0.4619], ["O", 0.029, 0.2626, 0.4653], ["O", 0.8867, 0.978, 0.4196], ["Ti", 0.0438, 0.8737, 0.7538], ["Ti", 0.0664, 0.0398, 0.4092], ["O", 0.8541, 0.602, 0.634], ["Ti", 0.5164, 0.8856, 0.5228], ["O", 0.5554, 0.1044, 0.3739], ["Ti", 0.9553, 0.3096, 0.7151], ["O", 0.5308, 0.5401, 0.7969], ["Ti", 0.4754, 0.3815, 0.4969], ["O", 0.6579, 0.8858, 0.479], ["O", 0.542, 0.4692, 0.6805], ["O", 0.0676, 0.8489, 0.6748], ["O", 0.3108, 0.3812, 0.7512], ["O", 0.621, 0.3184, 0.514], ["O", 0.0154, 0.5695, 0.855], ["O", 0.8846, 0.4421, 0.7378], ["O", 0.0364, 0.4888, 0.4044], ["O", 0.9108, 0.6979, 0.7783], ["Ti", 0.4009, 0.0788, 0.7512], ["O", 0.6573, 0.751, 0.3762], ["Ti", 0.2352, 0.8329, 0.6808], ["O", 0.8236, 0.7986, 0.5244], ["Ti", 0.8974, 0.5686, 0.429], ["Ti", 0.8465, 0.5348, 0.8267], ["Y", 0.5832, 0.8628, 0.6605], ["O", 0.3113, 0.5711, 0.4253], ["O", 0.9215, 0.4539, 0.2725], ["O", 0.4256, 0.6601, 0.2904], ["Ti", 0.6279, 0.2144, 0.4453], ["O", 0.2217, 0.1501, 0.6645], ["Ti", 0.1925, 0.2007, 0.7385], ["O", 0.0929, 0.7455, 0.4567], ["Ti", 0.7585, 0.4172, 0.3051], ["Ti", 0.4887, 0.379, 0.754], ["O", 0.4783, 0.8158, 0.3729], ["Ti", 0.9318, 0.0192, 0.6651], ["Ti", 0.0797, 0.5642, 0.3131], ["O", 0.741, 0.7994, 0.8374], ["O", 0.2319, 0.9091, 0.7643], ["O", 0.5469, 0.1037, 0.7932], ["O", 0.4641, 0.0499, 0.4941], ["Ti", 0.4138, 0.593, 0.7611], ["Y", 0.2603, 0.607, 0.6064], ["O", 0.6751, 0.4395, 0.7794], ["O", 0.3752, 0.2314, 0.5566], ["O", 0.1343, 0.422, 0.3132], ["Ti", 0.1966, 0.3707, 0.5119], ["O", 0.5432, 0.5756, 0.4597], ["O", 0.2283, 0.7262, 0.3695], ["O", 0.0331, 0.4369, 0.6498], ["Y", 0.7164, 0.6702, 0.7329], ["O", 0.1224, 0.6956, 0.6156], ["O", 0.6005, 0.5007, 0.5624], ["O", 0.495, 0.9603, 0.2694], ["Ti", 0.3738, 0.7991, 0.3051], ["Ti", 0.4822, 0.1104, 0.3019], ["H", 0.2308, 0.9239, 0.2647], ["H", 0.1188, 0.3776, 0.2737], ["H", 0.8434, 0.9952, 0.2643], ["H", 0.3685, 0.5795, 0.267], ["H", 0.827, 0.3033, 0.8599], ["H", 0.7554, 0.6623, 0.8778], ["H", 0.8184, 0.8879, 0.8312], ["H", 0.6652, 0.8021, 0.8163]]}, "structure_after_r2scan": {"lattice_angstrom": [[11.424, 0.0, 0.0], [-5.712, 9.894, 0.0], [0.0, 0.0, 21.694]], "sites_fractional": [["W", 0.1447, 0.6146, 0.0692], ["Se", 0.8117, 0.2812, 0.9933], ["Se", 0.8105, 0.2795, 0.1467], ["W", 0.3111, 0.9479, 0.068], ["Se", 0.9772, 0.6145, 0.9936], ["Se", 0.9787, 0.6147, 0.1469], ["W", 0.1443, 0.1142, 0.0699], ["Se", 0.8118, 0.7823, 0.9943], ["Se", 0.8108, 0.7799, 0.1474], ["W", 0.3107, 0.4471, 0.0688], ["Se", 0.9775, 0.114, 0.9929], ["Se", 0.9783, 0.1149, 0.1474], ["W", 0.4796, 0.7817, 0.0678], ["Se", 0.1437, 0.4473, 0.9921], ["Se", 0.1452, 0.4483, 0.1463], ["W", 0.4763, 0.2801, 0.0698], ["Se", 0.1428, 0.9473, 0.9922], ["Se", 0.1461, 0.9477, 0.1466], ["W", 0.6443, 0.6127, 0.0696], ["Se", 0.3102, 0.2799, 0.9922], ["Se", 0.3106, 0.2816, 0.1468], ["W", 0.811, 0.9484, 0.0705], ["Se", 0.4788, 0.6132, 0.9916], ["Se", 0.4777, 0.6145, 0.1452], ["W", 0.644, 0.1134, 0.0694], ["Se", 0.3109, 0.7804, 0.991], ["Se", 0.3141, 0.7831, 0.1436], ["W", 0.8105, 0.4474, 0.0703], ["Se", 0.4784, 0.1152, 0.9918], ["Se", 0.4757, 0.1127, 0.1457], ["W", 0.9783, 0.7809, 0.0702], ["Se", 0.6424, 0.4448, 0.9933], ["Se", 0.6427, 0.4459, 0.1469], ["W", 0.9781, 0.2809, 0.0699], ["Se", 0.6467, 0.949, 0.9917], ["Se", 0.6433, 0.9469, 0.1466], ["O", 0.3751, 0.1919, 0.3159], ["Ti", 0.6872, 0.2724, 0.7615], ["O", 0.0252, 0.1966, 0.7052], ["O", 0.8841, 0.5574, 0.5134], ["O", 0.1182, 0.2402, 0.571], ["O", 0.7709, 0.3402, 0.8452], ["O", 0.3635, 0.7937, 0.6699], ["O", 0.0905, 0.0475, 0.783], ["O", 0.7829, 0.923, 0.2918], ["O", 0.8143, 0.6717, 0.4199], ["Ti", 0.0275, 0.3036, 0.3835], ["O", 0.4868, 0.3051, 0.4241], ["Ti", 0.1265, 0.5638, 0.7986], ["O", 0.8014, 0.0207, 0.6233], ["Ti", 0.1958, 0.6275, 0.4513], ["O", 0.3256, 0.792, 0.5006], ["O", 0.7325, 0.3337, 0.6177], ["O", 0.8753, 0.1974, 0.3518], ["O", 0.3746, 0.0214, 0.6687], ["Ti", 0.7452, 0.4643, 0.5718], ["O", 0.2306, 0.9945, 0.42], ["O", 0.9823, 0.6621, 0.346], ["O", 0.2138, 0.9583, 0.5581], ["Y", 0.5238, 0.1664, 0.5987], ["Y", 0.991, 0.7838, 0.5706], ["O", 0.3508, 0.4779, 0.564], ["O", 0.3031, 0.6238, 0.8129], ["Y", 0.8923, 0.0447, 0.5199], ["Ti", 0.3498, 0.2952, 0.372], ["O", 0.4858, 0.7463, 0.5728], ["Ti", 0.2843, 0.9355, 0.4887], ["O", 0.6578, 0.7213, 0.6421], ["O", 0.8775, 0.8905, 0.7194], ["O", 0.0592, 0.3844, 0.7838], ["O", 0.0309, 0.9076, 0.3466], ["O", 0.3868, 0.5826, 0.6759], ["O", 0.2056, 0.6686, 0.2596], ["O", 0.7766, 0.1915, 0.7269], ["O", 0.1444, 0.2078, 0.3686], ["O", 0.3534, 0.2051, 0.7816], ["O", 0.7314, 0.1526, 0.4649], ["O", 0.5439, 0.2503, 0.7087], ["Ti", 0.1929, 0.128, 0.576], ["O", 0.2694, 0.9218, 0.3034], ["Y", 0.8199, 0.7532, 0.3209], ["O", 0.5685, 0.7656, 0.7519], ["O", 0.422, 0.4644, 0.3445], ["Y", 0.7005, 0.9859, 0.3742], ["O", 0.1251, 0.6619, 0.7303], ["Ti", 0.1361, 0.8329, 0.3721], ["O", 0.3046, 0.3369, 0.461], ["O", 0.6285, 0.2607, 0.269], ["Ti", 0.982, 0.5657, 0.6718], ["O", 0.5697, 0.0015, 0.5878], ["O", 0.7634, 0.4027, 0.3956], ["O", 0.0038, 0.9834, 0.5974], ["O", 0.1496, 0.5148, 0.5198], ["Ti", 0.5101, 0.5659, 0.6185], ["Ti", 0.4674, 0.6329, 0.3771], ["O", 0.0948, 0.064, 0.4915], ["O", 0.7876, 0.6033, 0.8873], ["O", 0.7275, 0.5484, 0.2871], ["Ti", 0.7054, 0.7341, 0.4622], ["O", 0.0303, 0.2668, 0.4654], ["O", 0.887, 0.9843, 0.4191], ["Ti", 0.045, 0.879, 0.7537], ["Ti", 0.065, 0.0424, 0.4086], ["O", 0.8559, 0.6049, 0.6336], ["Ti", 0.5178, 0.8866, 0.5233], ["O", 0.5584, 0.1083, 0.3735], ["Ti", 0.956, 0.3158, 0.7152], ["O", 0.5336, 0.5462, 0.7984], ["Ti", 0.4754, 0.3839, 0.4975], ["O", 0.6583, 0.888, 0.4792], ["O", 0.5423, 0.4748, 0.682], ["O", 0.0687, 0.8522, 0.6744], ["O", 0.3139, 0.3875, 0.7515], ["O", 0.6222, 0.3224, 0.5136], ["O", 0.0181, 0.577, 0.8543], ["O", 0.8859, 0.4481, 0.7369], ["O", 0.0365, 0.4925, 0.4052], ["O", 0.9123, 0.7034, 0.778], ["Ti", 0.403, 0.0853, 0.7515], ["O", 0.6576, 0.7532, 0.3775], ["Ti", 0.2375, 0.8406, 0.6807], ["O", 0.8264, 0.8052, 0.5235], ["Ti", 0.8965, 0.5693, 0.4285], ["Ti", 0.8482, 0.5408, 0.8274], ["Y", 0.5854, 0.8665, 0.6608], ["O", 0.3139, 0.5766, 0.4266], ["O", 0.9201, 0.4542, 0.2745], ["O", 0.4297, 0.6646, 0.2901], ["Ti", 0.6264, 0.2137, 0.4461], ["O", 0.2172, 0.1529, 0.6647], ["Ti", 0.1921, 0.206, 0.7387], ["O", 0.0976, 0.748, 0.4569], ["Ti", 0.7564, 0.4166, 0.3056], ["Ti", 0.4895, 0.3847, 0.7554], ["O", 0.4779, 0.8172, 0.3725], ["Ti", 0.9357, 0.0257, 0.6645], ["Ti", 0.0792, 0.5661, 0.3133], ["O", 0.7438, 0.8025, 0.8367], ["O", 0.2334, 0.9153, 0.7635], ["O", 0.5474, 0.1092, 0.7946], ["O", 0.4657, 0.0551, 0.4937], ["Ti", 0.4161, 0.598, 0.7621], ["Y", 0.2631, 0.614, 0.6062], ["O", 0.6776, 0.4452, 0.7797], ["O", 0.3753, 0.2332, 0.5573], ["O", 0.1396, 0.4289, 0.3165], ["Ti", 0.1966, 0.3749, 0.5124], ["O", 0.5444, 0.5758, 0.4617], ["O", 0.2294, 0.729, 0.3694], ["O", 0.0349, 0.4412, 0.6496], ["Y", 0.7171, 0.6761, 0.7341], ["O", 0.1245, 0.7005, 0.6155], ["O", 0.6001, 0.5002, 0.5646], ["O", 0.4933, 0.9619, 0.2698], ["Ti", 0.3716, 0.8002, 0.3038], ["Ti", 0.4839, 0.114, 0.301], ["H", 0.2285, 0.9312, 0.266], ["H", 0.1443, 0.3923, 0.277], ["H", 0.832, 0.9907, 0.2609], ["H", 0.3828, 0.5863, 0.2639], ["H", 0.8281, 0.3104, 0.864], ["H", 0.7492, 0.6615, 0.8795], ["H", 0.8213, 0.8926, 0.8364], ["H", 0.668, 0.8107, 0.8199]]}, "definitions": "The barrier for holes is the channel's valence edge less the insulator's, and that for electrons is the insulator's conduction edge less the channel's. By our own rule, the glass's valence edge passes over one filled level for every 20 anions, which in oxides usually puts it 0.2 to 0.7 eV under the highest, and with nitrogen can put it further. Its conduction edge passes over up to as many empty levels that are spread over fewer than ten atoms.", "run_times": ["r²SCAN and HSE06 on the channel in our DFT code, 2 runs (3 to 12 atoms): 24 to 45 s each on 16 vCPUs (AMD EPYC, Intel Xeon).", "melt, quench and vibrations of the glass with PET-MAD, 6 runs (116 atoms): 1,840 to 1,941 s each on 4 vCPUs (AMD EPYC).", "r²SCAN relaxation of the glass in our DFT code, 6 runs (116 atoms): 172 to 366 s each on 16 vCPUs (AMD EPYC).", "levels of the glass in our DFT code, once with HSE06 and twice with dielectric-dependent PBE0, 6 runs (116 atoms): 298 to 775 s each on 16 vCPUs (AMD EPYC, Intel Xeon).", "melt and quench of the film with PET-MAD, 16 runs (128 atoms): 1,199 to 2,497 s each on 4 vCPUs (AMD EPYC, Intel Xeon).", "relaxation of the sheet on the film with PET-MAD and D3, 16 runs (164 atoms): 363 to 885 s each on 4 vCPUs (AMD EPYC, Intel Xeon).", "r²SCAN+rVV10 relaxation of the stack in our DFT code, 16 runs (164 atoms): 93 to 292 s each on 16 vCPUs (AMD EPYC, Intel Xeon)."]}